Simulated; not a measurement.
{"formula": "Mg5CdO6", "space_group": "C2/m", "property": "phonon spectrum", "method": {"name": "harmonic phonons by finite displacements in r²SCAN", "program": "The DFT code for the forces and phonopy 4.13 for the interpolation, with our own scripts for the force constants and sums", "known_error": "In our tests of r²SCAN on insulators without moments, the highest optical frequency at Γ, without any longitudinal shift, was typically 1.3% from the measured one (91 crystals) and the entropy at 298 K 1.2% (62), with nine in ten within about 6 and 4%, but one soft polar mode was 30% too low."}, "notes": ["The force constants are from frozen waves at 6 distinct wavevectors, on a superlattice that is at least 10 Å across.", "The LO–TO splitting is from Born charges and ε∞ found by perturbation theory with r²SCAN.", "The optical frequencies at Γ are without the shift of the longitudinal modes.", "The sums over the modes are given whether or not the crystal survives to each temperature, and leave out anharmonicity and thermal expansion.", "An instability between the calculated wavevectors could be missed, as could a weak one to a uniform strain.", "The Debye temperature is that of a Debye spectrum with the same mean frequency, and can lie far from the usual one, which rests on the sound waves.", "The dispersion's lines are in the reciprocal axes of the conventional cell, and run from Γ up to the wave that doubles the primitive cell. A point with * is interpolated, which is least sure for the lowest branches, and can make a real mode imaginary. At ζ = 0 the longitudinal modes have their shift for that direction.", "Wavevectors q are in the reciprocal axes of the conventional cell. After ≡ comes the shortest equivalent one.", "The remaining notes are on the crystal's structure and ground state.", "The gap in r²SCAN is typically 20 to 30% too narrow, by our tests."], "values": {"has_imaginary_modes": false, "highest_frequency_cm-1": 684, "optical_frequencies_at_gamma_cm-1": [165, 183, 186, 238, 257, 275, 278, 298, 305, 306, 311, 317, 330, 336, 337, 359, 365, 377, 382, 400, 400, 412, 423, 451, 479, 480, 486, 487, 492, 501, 530, 539, 589], "highest_longitudinal_frequency_at_gamma_cm-1": 684, "frequencies_at_zone_boundary_cm-1": {"q = (0, 0, 1/2)": [120, 121, 150, 163, 164, 228, 244, 258, 261, 296, 296, 301, 320, 321, 321, 332, 338, 341, 352, 362, 368, 382, 395, 399, 412, 434, 446, 474, 474, 481, 503, 512, 516, 530, 632, 667], "q = (1/2, 1/2, 1/2)": [124, 133, 142, 214, 218, 223, 236, 262, 262, 268, 281, 286, 295, 304, 307, 327, 337, 345, 347, 356, 368, 370, 377, 389, 407, 416, 441, 444, 486, 511, 514, 532, 534, 584, 589, 630], "q = (1, 0, 0) ≡ (0, 1, 0)": [125, 127, 150, 162, 205, 208, 251, 254, 259, 273, 288, 291, 296, 302, 312, 315, 339, 340, 341, 352, 372, 376, 399, 414, 419, 420, 440, 468, 480, 494, 502, 508, 541, 565, 600, 660], "q = (1/2, 1/2, 0)": [126, 132, 148, 181, 209, 227, 245, 260, 273, 278, 292, 295, 311, 318, 325, 326, 341, 345, 356, 364, 368, 381, 388, 400, 422, 426, 430, 435, 476, 491, 508, 509, 542, 562, 596, 651], "q = (1, 0, 1/2) ≡ (0, 1, 1/2)": [134, 135, 143, 222, 224, 237, 254, 255, 266, 271, 282, 307, 308, 322, 325, 327, 339, 345, 350, 353, 365, 379, 381, 385, 404, 414, 432, 447, 479, 480, 526, 531, 541, 568, 596, 619]}, "dispersion_cm-1": {"(ζ, 0, 0)": {"ζ = 0": [0, 0, 0, 166, 186, 186, 245, 257, 275, 278, 305, 306, 311, 313, 318, 336, 337, 348, 359, 377, 382, 395, 400, 413, 423, 451, 451, 479, 479, 487, 490, 501, 519, 539, 589, 680], "ζ = 1/2*": [125, 125, 144, 194, 196, 221, 259, 260, 268, 280, 289, 302, 304, 324, 326, 337, 341, 342, 352, 356, 367, 370, 398, 402, 412, 425, 431, 448, 480, 481, 505, 506, 550, 571, 582, 657], "ζ = 1": [125, 127, 150, 162, 205, 208, 251, 254, 259, 273, 288, 291, 296, 302, 312, 315, 339, 340, 341, 352, 372, 376, 399, 414, 419, 420, 440, 468, 480, 494, 502, 508, 541, 565, 600, 660]}, "(0, ζ, 0)": {"ζ = 0": [0, 0, 0, 165, 183, 188, 238, 257, 278, 278, 299, 305, 311, 317, 330, 336, 337, 342, 359, 365, 382, 400, 400, 413, 423, 451, 479, 479, 480, 486, 492, 501, 510, 530, 589, 679], "ζ = 1/2*": [74, 86, 131, 162, 187, 201, 231, 258, 271, 281, 290, 291, 308, 316, 320, 328, 339, 344, 347, 351, 374, 384, 403, 423, 437, 445, 448, 456, 462, 490, 503, 513, 536, 546, 590, 672], "ζ = 1": [125, 127, 150, 162, 205, 208, 251, 254, 259, 273, 288, 291, 296, 302, 312, 315, 339, 340, 341, 352, 372, 376, 399, 414, 419, 420, 440, 468, 480, 494, 502, 508, 541, 565, 600, 660]}, "(0, 0, ζ)": {"ζ = 0": [0, 0, 0, 173, 183, 186, 239, 257, 275, 278, 301, 305, 306, 311, 330, 336, 337, 356, 359, 377, 382, 396, 400, 413, 423, 442, 451, 479, 479, 487, 490, 501, 522, 539, 589, 681], "ζ = 1/4*": [75, 75, 125, 178, 179, 194, 238, 243, 265, 285, 295, 305, 309, 325, 327, 327, 336, 359, 363, 372, 388, 389, 395, 407, 419, 430, 456, 458, 475, 487, 498, 501, 528, 531, 612, 676], "ζ = 1/2": [120, 121, 150, 163, 164, 228, 244, 258, 261, 296, 296, 301, 320, 321, 321, 332, 338, 341, 352, 362, 368, 382, 395, 399, 412, 434, 446, 474, 474, 481, 503, 512, 516, 530, 632, 667]}}, "density_of_states": {"bin_width_cm-1": 40, "percent_of_modes": [0, 0, 2, 6, 4, 5, 10, 12, 14, 11, 9, 7, 7, 6, 4, 2, 2, 0]}, "mean_frequency_cm-1": 358, "mean_frequency_by_element_cm-1": {"Mg": 325, "Cd": 159, "O": 418}, "debye_temperature_of_the_mean_frequency_K": 686, "widest_gap_cm-1": 12, "branch_groups": [{"branches": 3, "range_cm-1": [0, 150], "kinetic_energy_percent": {"Cd": 78, "Mg": 13}}, {"branches": 33, "range_cm-1": [162, 684], "kinetic_energy_percent": {"O": 54, "Mg": 44}}], "zero_point_energy_meV_per_atom": 66.5, "vibrational_free_energy_meV_per_atom": {"50 K": 66, "100 K": 66, "200 K": 60, "298 K": 46, "600 K": -31, "1000 K": -189}, "vibrational_entropy_J_per_K_mol_atoms": {"50 K": 0.4, "100 K": 2.5, "200 K": 9.6, "298 K": 16.5, "600 K": 31.6, "1000 K": 43.8}, "isochoric_heat_capacity_J_per_K_mol_atoms": {"50 K": 1.2, "100 K": 5.8, "200 K": 14.9, "298 K": 19.3, "600 K": 23.3, "1000 K": 24.3}, "isochoric_specific_heat_at_298_K_J_per_g_K": 0.702, "mean_on_site_force_constant_N_per_m": {"Mg": 166, "Cd": 212, "O": 177}, "rms_displacement_along_one_axis_at_298_K_Å": {"Mg": 0.068, "Cd": 0.062, "O": 0.068}, "rms_displacement_along_one_axis_at_0_K_Å": {"Mg": 0.049, "Cd": 0.033, "O": 0.053}, "rms_displacement_by_axis_at_298_K_Å": {"Mg": {"a": 0.069, "b": 0.068, "c": 0.068}, "Cd": {"a": 0.062, "b": 0.061, "c": 0.063}, "O": {"a": 0.068, "b": 0.068, "c": 0.068}}}, "structure": {"cell": {"a": 5.284, "b": 9.145, "c": 5.275, "beta": 109.63}, "sites": [["Mg", "2a", 0, 0, 0], ["Mg", "4g", 0, 0.3331, 0], ["Mg", "4h", 0, 0.1675, 0.5], ["Cd", "2d", 0, 0.5, 0.5], ["O", "4i", 0.2371, 0, 0.7657], ["O", "8j", 0.2373, 0.1761, 0.2434]], "relaxed_in": "r²SCAN", "starting_structure": "a calculated one from the Alexandria database"}, "ground_state": {"method": "r²SCAN", "program": "dft", "energy_above_hull_meV_per_atom": 55, "magnetic_order": "none"}, "notes_on_the_results": {"notes": ["The zone's boundary is listed only where a wave doubles the cell. The softest mode there has 79% of its kinetic energy on Cd and 14% on Mg, and moves the atoms mostly along a. Cd moves furthest."]}, "run_times": {"this_property": ["r²SCAN single point, 27 runs (12 atoms, 128 k-points): 12 to 22 s each on 4 vCPUs (AMD EPYC), summing to 8.5 min.", "r²SCAN single point, 72 runs (24 atoms, 64 k-points): 10 to 19 s each on 16 vCPUs (AMD EPYC), summing to 16 min.", "r²SCAN DFPT permittivity and Born charges with their ground state (12 atoms, 100 k-points, further k-points of its own for the field's response): 13 s on 16 vCPUs (AMD EPYC).", "phonopy, phonon spectrum and thermal properties from given force constants (12 atoms): 5 s on 4 vCPUs (AMD EPYC).", "phonopy, phonon density of states from given force constants (12 atoms): 3 s on 4 vCPUs (AMD EPYC).", "phonopy, phonon dispersion from given force constants (12 atoms): 2 s on 4 vCPUs (AMD EPYC).", "Together these used 4.8 vCPU-hours."]}}